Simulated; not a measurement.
{"formula": "Y5HfZn6", "space_group": "Immm", "property": "magnetic moments under pressure", "method": {"name": "r²SCAN, from cells of slightly less and more volume with the shape and atoms relaxed, at 0 K", "program": "dft", "known_error": "In our tests of r²SCAN on three strongly magnetic metals, the net moment's fall with pressure was within 12% of the measured one in two of them, but three times too small in YFe₂, and in 29 crystals whose d ln m/d ln V was 1 or more, another meta-GGA found no magnetic order in half, and typically differed by a factor of two in the rest."}, "notes": ["The values leave out spin–orbit coupling."], "caution": "The crystal's structure or ground state is in some doubt; see the notes after the results.", "structure": {"cell": {"a": 4.969, "b": 6.981, "c": 14.958}, "sites": [["Y", "2a", 0, 0, 0], ["Y", "4i", 0, 0, 0.3244], ["Y", "4j", 0.5, 0, 0.162], ["Hf", "2d", 0.5, 0, 0.5], ["Zn", "4h", 0, 0.2164, 0.5], ["Zn", "8l", 0, 0.2693, 0.158]], "relaxed_in": "r²SCAN", "starting_structure": "a calculated one from the Alexandria database"}, "values": {"log_moment_slope_with_log_volume": null, "hydrostatic_bulk_modulus_GPa": 72.6}, "ground_state": {"method": "r²SCAN", "program": "dft", "energy_above_hull_meV_per_atom": 39, "magnetic_order": "ferromagnetic", "kind_of_order_is_decided_in_this_method": false}, "notes_on_the_results": {"notes": ["With 2% less and more volume (steps of 0.02 in ln V), and the shape and atoms relaxed, in the same magnetic order, the pressure changes by +1.51 and −1.39 GPa, which is a bulk modulus of 72.6 GPa. Each 1% of volume changes a by 0.33%, b by 0.34% and c by 0.33%.", "The remaining notes are on the crystal's structure and ground state.", "The magnetic order is undecided, since no order with opposed spins was tried. DFT often gives a metal weak moments that the real one lacks, so this one's may not be real.", "The moments vanish in a run with spin–orbit coupling, so the magnetic order that is given may exist only without it.", "The run with spin–orbit coupling was repeated from larger moments and by direct minimisation, which found no state that keeps the moments. No other order of spins was started. On the same coarse k-mesh, a run without the coupling has 21% of the ground state's largest moment, so these runs can't show what the coupling does to the ground state's own moments. The first runs, with the coupling and without it, were on the DFT code, and the repeats on 0.2.0."]}, "run_times": {"this_property": ["r²SCAN relaxation in a fixed cell, 6 runs (12 atoms, 360 k-points, spin-polarised): from 26 s (2 steps) to 1.9 min (3 steps) on 16 vCPUs, summing to 6.2 min."]}}